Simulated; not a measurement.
{"formula": "Pb2IrBr8", "space_group": "P-1", "property": "band gap", "method": {"name": "HSE06, without phonons or spin–orbit coupling", "program": "The DFT code (and the DFT code for the ground state's spin–orbit coupling)", "known_error": "We have no test on such magnets, and in our tests on 44 magnetic insulators of 3d metals HSE06 missed the measured gap by 0.7 eV on average."}, "notes": ["Whether the gap is direct is judged in the zone of the magnetic cell, which is twice as large as the crystal's primitive cell and folds its bands.", "In our tests on eight semiconductors of Ru or Ir, HSE06's gaps were 0.3 eV wider than measured on average, and r²SCAN's were the nearer in six.", "Spin–orbit coupling, which is left out, may change this gap.", "HSE06 with spin–orbit coupling isn't set up here for magnets.", "An atomic sphere holds only a third to three quarters of a 4d or 5d ion's spin.", "The remaining notes are on the crystal's structure and ground state.", "The ground state's two gaps alone don't show whether spin–orbit coupling has inverted the bands.", "r²SCAN+rVV10 can choose the wrong magnetic order, or give one to a crystal that really has none."], "values": {"band_gap_eV": 0.67, "gap_type": "indirect", "least_direct_gap_eV": 0.74, "band_gap_with_spin_orbit_eV": null, "sizes_of_the_largest_moments_within_atomic_spheres_μB": {"Ir": 0.46}}, "structure": {"cell": {"a": 6.893, "b": 7.39, "c": 7.748, "alpha": 86.61, "beta": 64.8, "gamma": 87.96}, "sites": [["Pb", "2i", 0.2113, 0.5384, 0.7386], ["Ir", "1a", 0, 0, 0], ["Br", "2i", 0.18, 0.9267, 0.6549], ["Br", "2i", 0.182, 0.7456, 0.0949], ["Br", "2i", 0.2986, 0.2028, 0.9486], ["Br", "2i", 0.3381, 0.4074, 0.3669]], "relaxed_in": "r²SCAN+rVV10", "starting_structure": "a calculated one from the Alexandria database"}, "ground_state": {"method": "r²SCAN+rVV10", "program": "The DFT code, and the DFT code for spin–orbit coupling, in r²SCAN's locally collinear form", "energy_above_hull_meV_per_atom": 61, "band_gap_eV": 0.11, "band_gap_with_spin_orbit_eV": 0.25, "magnetic_order": "antiferromagnetic"}, "notes_on_the_results": {"notes": ["The remaining notes are on the crystal's structure and ground state.", "The crystal's relaxation began in space group C2/m with 11 atoms in the primitive cell, and didn't keep that symmetry.", "In a run with spin–orbit coupling, the spin density nearly cancels within each atom and over the cell, but it doesn't vanish. The magnetic orders were compared without the coupling, which can change which is lowest.", "The two runs' gaps are 0.25 eV with the coupling and 0.12 eV without it. The gap with the coupling is given as it stands, so its difference from the ground state's own gap includes the change of PAW data. The spins' common axis was held where it started, and another may be lower in energy.", "With spin–orbit coupling, Ir's spin density can point many ways within each atom, and r²SCAN has no unique form for that. The run with it takes the locally collinear form, which follows the spin's direction at each point. The gap and Ir's spin can depend strongly on that choice, and on the code. The projected form, which is the DFT code's default and takes only the spin along one axis, tends to give narrower gaps, and the multicollinear form wider ones. None is known to be the most accurate."]}, "run_times": {"this_property": ["HSE06 single point with band energies, 3 runs (22 atoms, 12 k-points, spin-polarised): from 87 s (bands at 7 k-points) to 2.2 min (bands at 10 k-points) on 32 vCPUs (Intel Xeon), summing to 5.5 min.", "PBEsol+U single point (22 atoms, 4 k-points, spin-polarised): 14 s on 4 vCPUs (Intel Xeon).", "HSE06 single point (22 atoms, 12 k-points, spin-polarised): 80 s on 32 vCPUs (Intel Xeon).", "Together these used 3.7 vCPU-hours."]}}